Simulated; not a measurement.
{"formula": "ZrO2", "space_group": "Fm-3m", "property": "quasiparticle band gap", "method": {"name": "G₀W₀ from r²SCAN, without phonons or spin–orbit coupling, but for the values that name the coupling", "program": "dft", "known_error": "In our tests on 47 oxides of early transition metals, G₀W₀ from r²SCAN was nearly always too wide: by 0.3 eV on average against ten band gaps, and by 1.2 against 37 edges of absorption. With Ti, V or Cr that is probably partly because our basis is incomplete."}, "notes": ["For the gap with spin–orbit coupling, each band edge is moved as the coupling moves it in r²SCAN.", "Excitons absorb light below this gap: by some tens of meV in a covalent semiconductor, by up to several tenths of an eV in an oxide, and by 1 to 4 eV where molecular ions or separate groups, such as NO₂⁻ or VO₄³⁻, hold them.", "The DFT code gives the quasiparticle levels, and our own scripts extrapolate them in plane waves and k-points and interpolate them onto a denser mesh of k-points.", "The remaining notes are on the crystal's structure and ground state.", "A real form can lie above another if it is made at high pressure or temperature. DFT can also misrank two forms, as r²SCAN puts rutile above anatase, and hcp Co above bcc."], "values": {"band_gap_eV": 5.25, "gap_type": "indirect", "valence_top_at": "X", "conduction_bottom_at": "Γ", "least_direct_gap_eV": 5.59, "least_direct_gap_at": "X", "numerical_error_eV": 0.06, "quasiparticle_weight_at_valence_top": 0.77, "quasiparticle_weight_at_conduction_bottom": 0.81, "gap_between_the_same_states_in_r²SCAN_eV": 3.89, "gap_between_the_same_states_with_bare_exchange_eV": 14.7, "band_gap_with_spin_orbit_eV": 5.26, "least_direct_gap_with_spin_orbit_eV": 5.59}, "measured": ["Measured: band gap 5.8 eV (cubic fluorite, indirect).", "Measured on ZrO2 (monoclinic, P21/c): smallest direct gap 5.3 eV (electron energy loss spectroscopy)."], "structure": {"cell": {"a": 5.089}, "sites": [["Zr", "4a", 0, 0, 0], ["O", "8c", 0.25, 0.25, 0.25]], "relaxed_in": "r²SCAN", "starting_structure": "a measured one from the Crystallography Open Database"}, "ground_state": {"method": "r²SCAN", "program": "dft", "energy_above_hull_meV_per_atom": 56, "band_gap_eV": 3.89, "magnetic_order": "none"}, "notes_on_the_results": {"notes": ["On 128 k-points, with the screening and the empty bands cut off at 100 eV, G₀W₀'s gap is an unconverged 4.79 eV. Extrapolating the mesh, from 64 and 128 points, changes that by −0.01 eV. Extrapolating the basis, by runs with harder PAW files and cutoffs of up to 600 eV on a coarser mesh, changes it by +0.46 eV. The numerical error is about ±0.06 eV, mostly from the basis.", "Spin–orbit coupling changes r²SCAN's gap by under 0.02 eV.", "The remaining notes are on the crystal's structure and ground state.", "The crystal lies 56 meV per atom above another structure of this formula, a measured one (COD 2300296) in space group P2_1/c."]}, "run_times": {"this_property": ["G₀W₀@r²SCAN quasiparticle energies with their ground state, 6 runs (3 atoms): from 3 s (16 k-points, 87 bands, 100 eV screening cutoff) to 16 s (16 k-points, 1,112 bands, 600 eV screening cutoff) on 4 vCPUs (AMD EPYC), summing to 39 s.", "r²SCAN single point with band energies (3 atoms, 7×7×7 k-mesh, bands at 5 k-points): 5 s on 4 vCPUs (Intel Xeon Platinum 8259CL).", "r²SCAN+SOC single point with band energies (3 atoms, 7×7×7 k-mesh, with a search for the band edges over many further k-points): 10 s on 4 vCPUs (Intel Xeon Platinum 8488C).", "Together these used 3.6 vCPU-minutes."]}}